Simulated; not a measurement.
{"formula": "Zr3Zn3C", "space_group": "Fd-3m", "property": "optical response and colour of a metal", "method": {"name": "r²SCAN", "program": "dft", "known_error": "In our tests on 21 metals, its reflectance near 633 nm missed the measured one by 4 percentage points in the median, but by 19 to 28 in copper, TiN and AuAl₂, and in an earlier test by 38 in VN."}, "notes": ["The spectrum is that of independent particles, without local fields or spin–orbit coupling. The free electrons' damping isn't calculated, but taken as 0.1 eV. The transitions between bands are smeared by 0.1 eV, and their lifetimes, which would smooth peaks and dips, are left out.", "A reflectance is a flat surface's at normal incidence, and the colour is that of its mirror reflection in daylight. They and ε are means over polarisations. The film is free-standing and has that mean ε, and the sunlight is AM1.5G. The sphere is far smaller than the wavelength, and a value for a range is a mean over photon energy. The dip is the lowest clear local minimum from 390 to 750 nm, and its place is only rough.", "The lowest plasmon is taken as the first energy at which ε₁ rises through zero with an ε₂ under 2, or under 5 if that zero is sharp. The strongest peak of energy loss can lie far higher. Over 8 eV ε₁ often grazes zero, so the plasmon can be many eV wide, and another zero could have counted. Its energy hasn't been tested against measurement."], "values": {"unscreened_plasma_energy_of_free_electrons_eV": 1.73, "lowest_plasmon_eV": 16.14, "interband_onset_eV": null, "reflectance_percent": {"450 nm": 42, "550 nm": 49, "633 nm": 52, "650 nm": 52}, "permittivity_at_633_nm": {"ε1": 0.95, "ε2": 19}, "dip_in_reflectance": {"wavelength_nm": 440, "reflectance_percent": 39}, "interband_ε2": {"0.5 eV": 52, "0.75 eV": 45, "1 eV": 48, "1.25 eV": 32, "1.5 eV": 27, "2 eV": 19, "3 eV": 12, "5 eV": 10}, "colour_CIELAB": {"L*": 76, "a*": -1, "b*": 8, "C*": 8}, "sunlight_absorbed_by_an_opaque_piece_percent": 45, "daylight_through_a_10_nm_film_percent": 27, "absorption_of_a_small_sphere_in_water_um2_per_um3": {"400 to 700 nm": 16, "700 to 1350 nm": 4.9}, "mean_interband_ε2_from_800_to_2500_nm": 39}, "structure": {"origin_choice": 2, "cell": {"a": 12.182}, "sites": [["Zr", "48f", 0.4342, 0.125, 0.125], ["Zn", "16c", 0, 0, 0], ["Zn", "32e", 0.2047, 0.2047, 0.2047], ["C", "16d", 0.5, 0.5, 0.5]], "relaxed_in": "r²SCAN", "starting_structure": "a calculated one from the Materials Project"}, "ground_state": {"method": "r²SCAN", "program": "dft", "energy_above_hull_meV_per_atom": 0, "magnetic_order": "none"}, "notes_on_the_results": {"notes": ["The DFT code found the electrons' ground state again for the spectrum, with its own PAW datasets, at the structure that an earlier build had relaxed. The spectrum's ε₁ includes, at each photon energy, the part from the empty bands above those that are summed, and from the atoms' cores where their datasets allow that.", "The mean ε₁ first rises through zero at 0.21 eV, but with an ε₂ of 121 that is too damped to count as a plasmon. The lowest zero that is sharp, or has little loss, is the plasmon at 16.14 eV.", "Up to 8 eV, the mean ε₂ of the transitions between bands has local peaks of 14 at 3.3 eV and 13 at 5.5 eV. It is already over 1 at 0.3 eV, the lowest energy that is looked at, so no onset is given. A clear window, in which it stays under 1 just above the plasmon, is looked for only where the plasmon lies under 5 eV.", "Between 0.5 and 5 eV, a small sphere of it in water absorbs with its most prominent peak at 2.76 eV, where its cross-section for each volume is 24 μm² per μm³ and ε is 0.88 + 11i. By 5 eV that cross-section has risen further, to 42. The sphere's plasmon needs ε₁ near −3.5 and a small ε₂."]}, "run_times": {"this_property": ["r²SCAN single point with independent-particle optics (28 atoms, 5×5×5 k-mesh, 196 empty bands, k·p interpolation between the k-points): 42 s on 16 vCPUs (Intel Xeon)."]}}